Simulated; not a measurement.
{"formula": "Ca2SiN2", "space_group": "Cmce", "property": "electric field gradients and quadrupole couplings", "method": {"name": "r²SCAN", "program": "dft", "known_error": "In our tests on 74 crystals, 83 quadrupole couplings of various elements lay typically 10% from the measured ones, and within 25% four times in five, though small ones can be far off."}, "notes": ["The gradients are for atoms at rest. Vzz is the tensor's principal value of largest size. A coupling is the size of eQVzz/h, for the isotope's tabulated quadrupole moment Q (Stone, IAEA, INDC(NDS)-0833, 2021). A site's number counts its element's sites in the structure's order."], "caution": "Some of these results are doubtful; see the notes after them.", "values": {"sites": {"Ca1": {"Vzz_1e21_V_per_m2": 2.65, "asymmetry": 0.12, "isotope": "43Ca", "quadrupole_coupling_size_MHz": 2.61, "highest_NQR_line_MHz": 0.56}, "Ca2": {"Vzz_1e21_V_per_m2": 1.93, "asymmetry": 0.98, "isotope": "43Ca", "quadrupole_coupling_size_MHz": 1.9, "highest_NQR_line_MHz": 0.365}, "Si": {"Vzz_1e21_V_per_m2": 7.32, "asymmetry": 0.3}, "N1": {"Vzz_1e21_V_per_m2": -1.71, "asymmetry": 0.75, "Vzz_axis": "at 86° to its shortest bond (to Si)", "isotope": "14N", "quadrupole_coupling_size_MHz": 0.846, "highest_NQR_line_MHz": 0.794}, "N2": {"Vzz_1e21_V_per_m2": 1.81, "asymmetry": 0.67, "Vzz_axis": "at 13° to its shortest bond (to Si)", "isotope": "14N", "quadrupole_coupling_size_MHz": 0.893, "highest_NQR_line_MHz": 0.819}}}, "structure": {"cell": {"a": 4.98, "b": 10.715, "c": 11.341}, "sites": [["Ca", "8f", 0, 0.0496, 0.1399], ["Ca", "8f", 0, 0.1417, 0.562], ["Si", "8f", 0, 0.2355, 0.321], ["N", "8f", 0, 0.0783, 0.3579], ["N", "8f", 0, 0.1591, 0.9348]], "relaxed_in": "r²SCAN", "starting_structure": "a guess, made by putting other elements into a known structure and scaling its cell"}, "ground_state": {"method": "r²SCAN", "program": "dft", "energy_above_hull_meV_per_atom": 64, "magnetic_order": "none"}, "notes_on_the_results": {"notes": ["By Löwdin's projections, N1's p orbital along the axis of Vzz holds 1.52 electrons, and the two across it 1.44 each on average; N2's p orbital along the axis of Vzz holds 1.40 electrons, and the two across it 1.51 each on average. These counts move charge from anions to cations, so they compare only between sites with like neighbours, and to about 0.03 electron. In our tests an imbalance of under 0.2 electron followed the gradient poorly.", "At Ca1, Ca2 and Si, a coarser mesh of k-points may change the gradient by up to a quarter, or by 0.04 × 10²¹ V/m² where it is small.", "Where the asymmetry is near 1, Vzz's sign and axis say little.", "The remaining notes are on the crystal's structure and ground state.", "The ground state's bands, in r²SCAN, touch or overlap only slightly, and that functional can close a real gap."]}, "run_times": {"this_property": ["r²SCAN single point with electric field gradients, 2 runs (20 atoms): 9 s (320 k-points) and 19 s (640 k-points) on 16 vCPUs (AMD EPYC).", "r²SCAN single point (20 atoms, 320 k-points): 14 s on 16 vCPUs (AMD EPYC).", "Together these used 11 vCPU-minutes."]}}